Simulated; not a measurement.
{"formula": "Li2CoSnS4", "space_group": "Pc", "property": "band gap", "method": {"name": "HSE06, without phonons or spin–orbit coupling, but for the values that name the coupling", "program": "dft", "known_error": "In our tests on 44 magnetic insulators of 3d metals, HSE06 missed the measured gap, mostly an edge of absorption, by 0.7 eV on average, and was usually too wide."}, "notes": ["Whether the gap is direct is judged in the zone of the magnetic cell, which is twice as large as the crystal's primitive cell and folds its bands.", "HSE06 can open a false gap in a magnetic chalcogenide, pnictide or intermetallic compound of V, Cr, Fe, Co or Ni that is really a metal, or make a real gap far too wide: in one of our tests three times the measured one.", "Excitations within a partly filled d shell can absorb light far below this gap.", "That is with the moments along c, and is only an estimate, since a magnet's band edges may be other states in the two methods.", "The remaining notes are on the crystal's structure and ground state.", "r²SCAN can choose the wrong magnetic order, or give one to a crystal that really has none."], "structure": {"cell": {"a": 6.365, "b": 6.707, "c": 10.184, "beta": 128.68}, "sites": [["Li", "2a", 0, 0.1628, 0], ["Li", "2a", 0.2536, 0.3359, 0.753], ["Co", "2a", 0.5018, 0.1725, 0.5041], ["Sn", "2a", 0.7454, 0.3282, 0.2501], ["S", "2a", 0.1354, 0.1752, 0.4995], ["S", "2a", 0.3767, 0.3169, 0.2607], ["S", "2a", 0.6195, 0.1504, 0.0041], ["S", "2a", 0.8565, 0.3306, 0.7406]], "relaxed_in": "r²SCAN", "starting_structure": "a measured one from the Crystallography Open Database"}, "values": {"band_gap_eV": 3.03, "gap_type": "indirect", "least_direct_gap_eV": 3.23, "band_gap_with_spin_orbit_eV": 3.02}, "measured": ["Measured: band gap 2.42 eV (monoclinic)."], "ground_state": {"method": "r²SCAN", "program": "dft", "energy_above_hull_meV_per_atom": 0, "band_gap_eV": 1.53, "band_gap_with_spin_orbit_eV": 1.52, "magnetic_order": "antiferromagnetic"}, "notes_on_the_results": {"notes": ["The gap with spin–orbit coupling is HSE06's, less the 0.01 eV that the coupling takes from the gap in r²SCAN on this structure."]}, "run_times": {"this_property": ["HSE06 single point with band energies (32 atoms, 12 k-points, bands at 7 k-points, spin-polarised): 1.9 min on 32 vCPUs (AMD EPYC)."]}}